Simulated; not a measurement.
{"series": "Core levels of the products of the adsorption of SiH3(NiPr2) on bare oxides", "what_changes": "the oxide", "about": "These values are gathered from the members' own records, and the series may have further members that aren't given here. A pair of members is compared in the methods that have both. The methods disagree on it if two put it in opposite orders, each by more than any stated margin, and it's otherwise too close to tell if one is within that margin. Signs are counted likewise. A percentage is null where the mean size is within the margin. Agreement between methods doesn't show that they're right.", "quantities": [{"quantity": "Si 2p3/2 binding energy from the clean face's vacuum level, in eV", "methods_and_checks": ["Plane-wave PAW DFT in VASP 6.6.1, as the difference of total energies with and without a core hole, corrected on a surface for the hole's periodic images. Each functional takes the same structure, which r²SCAN+rVV10 in our DFT code relaxed, mostly from a learned potential's proposal. Each element's binding energies are tied to one measured line, so the functionals' agreement on their size shows little, and it's their changes between members that test them. The runs have a frozen core, and on our test molecules r²SCAN's 2p shifts of Al, Si, P and S were on average 6 to 7% larger than all-electron PySCF's, by up to 0.6 eV, and some metals' were off by as large a share or more. A small shift whose initial- and final-state parts nearly cancel can be off by a larger one. A member with unlike atoms of an element gives the sort that its note names. Unless the quantity names an element, that atom can be of another element from one member to the next, as the one that binds comes first. Outside metals each face has its own zero, its vacuum level, so a change of binding energy between faces includes that of their potentials, and spectra wouldn't show it as it stands. Members can differ in their site and coverage, and their own records have the known errors."], "members": [{"member": "bare α-Al₂O₃(0001)", "note": "2p3/2 of Si in C6H16NSi, bonded to 2 H and N, and to O of the surface; its own record has a doubt; its sort is unchecked against measurements", "r²SCAN": 107.07, "HSE06": 107.13, "PBEsol": 106.95}, {"member": "bare Cu₂O(111)", "note": "2p3/2 of Si in C6H16NSi, bonded to 2 H and N, and to O and Cu of the surface; its own record has a doubt; its sort is unchecked against measurements", "r²SCAN": 106.76, "HSE06": 106.88, "PBEsol": 106.65}, {"member": "bare β-Ga₂O₃(010)", "note": "2p3/2 of Si in C6H16NSi, bonded to 2 H and N, and to 2 O of the surface; its sort is unchecked against measurements", "r²SCAN": 107.95, "HSE06": 108.05, "PBEsol": 107.76}, {"member": "bare monoclinic HfO₂(-111)", "note": "2p3/2 of Si in C6H16NSi, bonded to 2 H and N, and to O of the surface; its sort is unchecked against measurements", "r²SCAN": 106.64, "HSE06": 106.7, "PBEsol": 106.51}], "agreement": {"margin": 0.1, "all methods": {"on_each_member's_sign": {"agree": 4, "disagree": 0}, "on_each_pair's_order": {"agree": 6, "disagree": 0}}, "HSE06 against r²SCAN": {"on_each_member's_sign": {"agree": 4, "disagree": 0}, "on_each_pair's_order": {"agree": 6, "disagree": 0}, "mean_difference": 0.085, "mean_absolute_difference_as_percent_of_the_mean_size": 0.1, "mean_absolute_difference_in_changes_between_members_as_percent_of_their_mean_size": 5.2}, "PBEsol against r²SCAN": {"on_each_member's_sign": {"agree": 4, "disagree": 0}, "on_each_pair's_order": {"agree": 6, "disagree": 0}, "mean_difference": -0.137, "mean_absolute_difference_as_percent_of_the_mean_size": 0.1, "mean_absolute_difference_in_changes_between_members_as_percent_of_their_mean_size": 5.9}}}, {"quantity": "shift from free SiH3(NiPr2)'s Si bonded to 3 H and N, in eV", "methods_and_checks": ["Plane-wave PAW DFT in VASP 6.6.1, as the difference of total energies with and without a core hole, corrected on a surface for the hole's periodic images. Each functional takes the same structure, which r²SCAN+rVV10 in our DFT code relaxed, mostly from a learned potential's proposal. Each element's binding energies are tied to one measured line, so the functionals' agreement on their size shows little, and it's their changes between members that test them. The runs have a frozen core, and on our test molecules r²SCAN's 2p shifts of Al, Si, P and S were on average 6 to 7% larger than all-electron PySCF's, by up to 0.6 eV, and some metals' were off by as large a share or more. A small shift whose initial- and final-state parts nearly cancel can be off by a larger one. A member with unlike atoms of an element gives the sort that its note names. Unless the quantity names an element, that atom can be of another element from one member to the next, as the one that binds comes first. Outside metals each face has its own zero, its vacuum level, so a change of binding energy between faces includes that of their potentials, and spectra wouldn't show it as it stands. Members can differ in their site and coverage, and their own records have the known errors."], "members": [{"member": "bare α-Al₂O₃(0001)", "note": "2p3/2 of Si in C6H16NSi, bonded to 2 H and N, and to O of the surface; counted from free SiH3(NiPr2)'s Si bonded to 3 H and N; its own record has a doubt; its sort is unchecked against measurements", "r²SCAN": 0.66, "HSE06": 0.69, "PBEsol": 0.57}, {"member": "bare Cu₂O(111)", "note": "2p3/2 of Si in C6H16NSi, bonded to 2 H and N, and to O and Cu of the surface; counted from free SiH3(NiPr2)'s Si bonded to 3 H and N; its own record has a doubt; its sort is unchecked against measurements", "r²SCAN": 0.35, "HSE06": 0.43, "PBEsol": 0.26}, {"member": "bare β-Ga₂O₃(010)", "note": "2p3/2 of Si in C6H16NSi, bonded to 2 H and N, and to 2 O of the surface; counted from free SiH3(NiPr2)'s Si bonded to 3 H and N; its sort is unchecked against measurements", "r²SCAN": 1.54, "HSE06": 1.61, "PBEsol": 1.38}, {"member": "bare monoclinic HfO₂(-111)", "note": "2p3/2 of Si in C6H16NSi, bonded to 2 H and N, and to O of the surface; counted from free SiH3(NiPr2)'s Si bonded to 3 H and N; its sort is unchecked against measurements", "r²SCAN": 0.23, "HSE06": 0.26, "PBEsol": 0.13}], "agreement": {"margin": 0.1, "all methods": {"on_each_member's_sign": {"agree": 4, "disagree": 0}, "on_each_pair's_order": {"agree": 6, "disagree": 0}}, "HSE06 against r²SCAN": {"on_each_member's_sign": {"agree": 4, "disagree": 0}, "on_each_pair's_order": {"agree": 6, "disagree": 0}, "mean_difference": 0.0525, "mean_absolute_difference_as_percent_of_the_mean_size": 7.6, "mean_absolute_difference_in_changes_between_members_as_percent_of_their_mean_size": 4.5}, "PBEsol against r²SCAN": {"on_each_member's_sign": {"agree": 4, "disagree": 0}, "on_each_pair's_order": {"agree": 6, "disagree": 0}, "mean_difference": -0.11, "mean_absolute_difference_as_percent_of_the_mean_size": 15.8, "mean_absolute_difference_in_changes_between_members_as_percent_of_their_mean_size": 5.2}}}, {"quantity": "N 1s binding energy from the clean face's vacuum level, in eV", "methods_and_checks": ["Plane-wave PAW DFT in VASP 6.6.1, as the difference of total energies with and without a core hole, corrected on a surface for the hole's periodic images. Each functional takes the same structure, which r²SCAN+rVV10 in our DFT code relaxed, mostly from a learned potential's proposal. Each element's binding energies are tied to one measured line, so the functionals' agreement on their size shows little, and it's their changes between members that test them. The runs have a frozen core, and on our test molecules r²SCAN's 2p shifts of Al, Si, P and S were on average 6 to 7% larger than all-electron PySCF's, by up to 0.6 eV, and some metals' were off by as large a share or more. A small shift whose initial- and final-state parts nearly cancel can be off by a larger one. A member with unlike atoms of an element gives the sort that its note names. Unless the quantity names an element, that atom can be of another element from one member to the next, as the one that binds comes first. Outside metals each face has its own zero, its vacuum level, so a change of binding energy between faces includes that of their potentials, and spectra wouldn't show it as it stands. Members can differ in their site and coverage, and their own records have the known errors."], "members": [{"member": "bare α-Al₂O₃(0001)", "note": "1s of N in C6H16NSi, bonded to 2 C and Si, and to Al of the surface; its own record has a doubt; its sort is unchecked against measurements", "r²SCAN": 404.56, "HSE06": 404.66, "PBEsol": 404.68}, {"member": "bare Cu₂O(111)", "note": "1s of N in C6H16NSi, bonded to 2 C and Si, and to Cu of the surface; its own record has a doubt; its sort is unchecked against measurements", "r²SCAN": 404.58, "HSE06": 404.69, "PBEsol": 404.72}, {"member": "bare β-Ga₂O₃(010)", "note": "1s of N in C6H16NSi, bonded to 2 C and Si, and to Ga of the surface; its sort is unchecked against measurements", "r²SCAN": 404.47, "HSE06": 404.58, "PBEsol": 404.63}, {"member": "bare monoclinic HfO₂(-111)", "note": "1s of N in C6H16NSi, bonded to 2 C and Si; its sort is unchecked against measurements", "r²SCAN": 403.6, "HSE06": 403.65, "PBEsol": 403.73}], "agreement": {"margin": 0.1, "all methods": {"on_each_member's_sign": {"agree": 4, "disagree": 0}, "on_each_pair's_order": {"agree": 3, "disagree": 0, "too_close_to_tell": 3}}, "HSE06 against r²SCAN": {"on_each_member's_sign": {"agree": 4, "disagree": 0}, "on_each_pair's_order": {"agree": 4, "disagree": 0, "too_close_to_tell": 2}, "mean_difference": 0.0925, "mean_absolute_difference_as_percent_of_the_mean_size": 0.0, "mean_absolute_difference_in_changes_between_members_as_percent_of_their_mean_size": 6.3}, "PBEsol against r²SCAN": {"on_each_member's_sign": {"agree": 4, "disagree": 0}, "on_each_pair's_order": {"agree": 3, "disagree": 0, "too_close_to_tell": 3}, "mean_difference": 0.138, "mean_absolute_difference_as_percent_of_the_mean_size": 0.0, "mean_absolute_difference_in_changes_between_members_as_percent_of_their_mean_size": 4.3}}}, {"quantity": "shift from free SiH3(NiPr2)'s N bonded to 2 C and Si, in eV", "methods_and_checks": ["Plane-wave PAW DFT in VASP 6.6.1, as the difference of total energies with and without a core hole, corrected on a surface for the hole's periodic images. Each functional takes the same structure, which r²SCAN+rVV10 in our DFT code relaxed, mostly from a learned potential's proposal. Each element's binding energies are tied to one measured line, so the functionals' agreement on their size shows little, and it's their changes between members that test them. The runs have a frozen core, and on our test molecules r²SCAN's 2p shifts of Al, Si, P and S were on average 6 to 7% larger than all-electron PySCF's, by up to 0.6 eV, and some metals' were off by as large a share or more. A small shift whose initial- and final-state parts nearly cancel can be off by a larger one. A member with unlike atoms of an element gives the sort that its note names. Unless the quantity names an element, that atom can be of another element from one member to the next, as the one that binds comes first. Outside metals each face has its own zero, its vacuum level, so a change of binding energy between faces includes that of their potentials, and spectra wouldn't show it as it stands. Members can differ in their site and coverage, and their own records have the known errors."], "members": [{"member": "bare α-Al₂O₃(0001)", "note": "1s of N in C6H16NSi, bonded to 2 C and Si, and to Al of the surface; counted from free SiH3(NiPr2)'s N bonded to 2 C and Si; its own record has a doubt; its sort is unchecked against measurements", "r²SCAN": 0.93, "HSE06": 1.0, "PBEsol": 0.88}, {"member": "bare Cu₂O(111)", "note": "1s of N in C6H16NSi, bonded to 2 C and Si, and to Cu of the surface; counted from free SiH3(NiPr2)'s N bonded to 2 C and Si; its own record has a doubt; its sort is unchecked against measurements", "r²SCAN": 0.95, "HSE06": 1.03, "PBEsol": 0.91}, {"member": "bare β-Ga₂O₃(010)", "note": "1s of N in C6H16NSi, bonded to 2 C and Si, and to Ga of the surface; counted from free SiH3(NiPr2)'s N bonded to 2 C and Si; its sort is unchecked against measurements", "r²SCAN": 0.83, "HSE06": 0.92, "PBEsol": 0.83}, {"member": "bare monoclinic HfO₂(-111)", "note": "1s of N in C6H16NSi, bonded to 2 C and Si; counted from free SiH3(NiPr2)'s N bonded to 2 C and Si; its sort is unchecked against measurements", "r²SCAN": -0.03, "HSE06": -0.01, "PBEsol": -0.08}], "agreement": {"margin": 0.1, "all methods": {"on_each_member's_sign": {"agree": 3, "disagree": 0, "too_close_to_tell": 1}, "on_each_pair's_order": {"agree": 3, "disagree": 0, "too_close_to_tell": 3}}, "HSE06 against r²SCAN": {"on_each_member's_sign": {"agree": 3, "disagree": 0, "too_close_to_tell": 1}, "on_each_pair's_order": {"agree": 4, "disagree": 0, "too_close_to_tell": 2}, "mean_difference": 0.065, "mean_absolute_difference_as_percent_of_the_mean_size": 9.5, "mean_absolute_difference_in_changes_between_members_as_percent_of_their_mean_size": 7.2}, "PBEsol against r²SCAN": {"on_each_member's_sign": {"agree": 3, "disagree": 0, "too_close_to_tell": 1}, "on_each_pair's_order": {"agree": 3, "disagree": 0, "too_close_to_tell": 3}, "mean_difference": -0.035, "mean_absolute_difference_as_percent_of_the_mean_size": 5.1, "mean_absolute_difference_in_changes_between_members_as_percent_of_their_mean_size": 5.3}}}, {"quantity": "C 1s binding energy from the clean face's vacuum level, in eV", "methods_and_checks": ["Plane-wave PAW DFT in VASP 6.6.1, as the difference of total energies with and without a core hole, corrected on a surface for the hole's periodic images. Each functional takes the same structure, which r²SCAN+rVV10 in our DFT code relaxed, mostly from a learned potential's proposal. Each element's binding energies are tied to one measured line, so the functionals' agreement on their size shows little, and it's their changes between members that test them. The runs have a frozen core, and on our test molecules r²SCAN's 2p shifts of Al, Si, P and S were on average 6 to 7% larger than all-electron PySCF's, by up to 0.6 eV, and some metals' were off by as large a share or more. A small shift whose initial- and final-state parts nearly cancel can be off by a larger one. A member with unlike atoms of an element gives the sort that its note names. Unless the quantity names an element, that atom can be of another element from one member to the next, as the one that binds comes first. Outside metals each face has its own zero, its vacuum level, so a change of binding energy between faces includes that of their potentials, and spectra wouldn't show it as it stands. Members can differ in their site and coverage, and their own records have the known errors."], "members": [{"member": "bare α-Al₂O₃(0001)", "note": "1s of C in C6H16NSi, bonded to H, 2 C and N; its own record has a doubt; its sort is unchecked against measurements", "r²SCAN": 291.33, "HSE06": 291.41, "PBEsol": 291.36}, {"member": "bare Cu₂O(111)", "note": "1s of C in C6H16NSi, bonded to H, N and 2 C; its own record has a doubt; its sort is unchecked against measurements. Its energy was slow to settle, probably as electrons drifted into a level that the hole pulls down, so every functional's value may include some or all of that transfer.", "HSE06": 291.55, "PBEsol": 291.44}, {"member": "bare β-Ga₂O₃(010)", "note": "1s of C in C6H16NSi, bonded to H, N and 2 C; the mean of 1 at 291.33 and 1 at 291.71 in r²SCAN; its sort is unchecked against measurements", "r²SCAN": 291.52, "HSE06": 291.6, "PBEsol": 291.55}, {"member": "bare monoclinic HfO₂(-111)", "note": "1s of C in C6H16NSi, bonded to H, N and 2 C; its sort is unchecked against measurements", "r²SCAN": 291.13, "HSE06": 291.2, "PBEsol": 291.14}]}, {"quantity": "shift from free SiH3(NiPr2)'s C bonded to H, N and 2 C, in eV", "methods_and_checks": ["Plane-wave PAW DFT in VASP 6.6.1, as the difference of total energies with and without a core hole, corrected on a surface for the hole's periodic images. Each functional takes the same structure, which r²SCAN+rVV10 in our DFT code relaxed, mostly from a learned potential's proposal. Each element's binding energies are tied to one measured line, so the functionals' agreement on their size shows little, and it's their changes between members that test them. The runs have a frozen core, and on our test molecules r²SCAN's 2p shifts of Al, Si, P and S were on average 6 to 7% larger than all-electron PySCF's, by up to 0.6 eV, and some metals' were off by as large a share or more. A small shift whose initial- and final-state parts nearly cancel can be off by a larger one. A member with unlike atoms of an element gives the sort that its note names. Unless the quantity names an element, that atom can be of another element from one member to the next, as the one that binds comes first. Outside metals each face has its own zero, its vacuum level, so a change of binding energy between faces includes that of their potentials, and spectra wouldn't show it as it stands. Members can differ in their site and coverage, and their own records have the known errors."], "members": [{"member": "bare α-Al₂O₃(0001)", "note": "1s of C in C6H16NSi, bonded to H, 2 C and N; counted from free SiH3(NiPr2)'s C bonded to H, N and 2 C; its own record has a doubt; its sort is unchecked against measurements", "r²SCAN": -0.02, "HSE06": 0.0, "PBEsol": -0.07}, {"member": "bare Cu₂O(111)", "note": "1s of C in C6H16NSi, bonded to H, N and 2 C; counted from free SiH3(NiPr2)'s C bonded to H, N and 2 C; its own record has a doubt; its sort is unchecked against measurements. Its energy was slow to settle, probably as electrons drifted into a level that the hole pulls down, so every functional's value may include some or all of that transfer.", "HSE06": 0.14, "PBEsol": 0.02}, {"member": "bare β-Ga₂O₃(010)", "note": "1s of C in C6H16NSi, bonded to H, N and 2 C; the mean of 1 at -0.03 and 1 at 0.36 in r²SCAN; counted from free SiH3(NiPr2)'s C bonded to H, N and 2 C; its sort is unchecked against measurements", "r²SCAN": 0.17, "HSE06": 0.19, "PBEsol": 0.12}, {"member": "bare monoclinic HfO₂(-111)", "note": "1s of C in C6H16NSi, bonded to H, N and 2 C; counted from free SiH3(NiPr2)'s C bonded to H, N and 2 C; its sort is unchecked against measurements", "r²SCAN": -0.23, "HSE06": -0.21, "PBEsol": -0.29}]}, {"quantity": "shift from free SiH3(NiPr2)'s C bonded to 3 H and C, in eV", "methods_and_checks": ["Plane-wave PAW DFT in VASP 6.6.1, as the difference of total energies with and without a core hole, corrected on a surface for the hole's periodic images. Each functional takes the same structure, which r²SCAN+rVV10 in our DFT code relaxed, mostly from a learned potential's proposal. Each element's binding energies are tied to one measured line, so the functionals' agreement on their size shows little, and it's their changes between members that test them. The runs have a frozen core, and on our test molecules r²SCAN's 2p shifts of Al, Si, P and S were on average 6 to 7% larger than all-electron PySCF's, by up to 0.6 eV, and some metals' were off by as large a share or more. A small shift whose initial- and final-state parts nearly cancel can be off by a larger one. A member with unlike atoms of an element gives the sort that its note names. Unless the quantity names an element, that atom can be of another element from one member to the next, as the one that binds comes first. Outside metals each face has its own zero, its vacuum level, so a change of binding energy between faces includes that of their potentials, and spectra wouldn't show it as it stands. Members can differ in their site and coverage, and their own records have the known errors."], "members": [{"member": "bare α-Al₂O₃(0001)", "note": "1s of C in C6H16NSi, bonded to 3 H and C; counted from free SiH3(NiPr2)'s C bonded to 3 H and C; its own record has a doubt; its sort is unchecked against measurements", "r²SCAN": -0.33, "HSE06": -0.32, "PBEsol": -0.38}, {"member": "bare Cu₂O(111)", "note": "1s of C in C6H16NSi, bonded to 3 H and C; counted from free SiH3(NiPr2)'s C bonded to 3 H and C; its own record has a doubt; its sort is unchecked against measurements", "r²SCAN": -0.21, "HSE06": -0.16, "PBEsol": -0.3}, {"member": "bare β-Ga₂O₃(010)", "note": "1s of C in C6H16NSi, bonded to 3 H and C; counted from free SiH3(NiPr2)'s C bonded to 3 H and C; its sort is unchecked against measurements", "r²SCAN": 0.48, "HSE06": 0.49, "PBEsol": 0.44}, {"member": "bare monoclinic HfO₂(-111)", "note": "1s of C in C6H16NSi, bonded to 3 H and C; counted from free SiH3(NiPr2)'s C bonded to 3 H and C; its sort is unchecked against measurements", "r²SCAN": -0.25, "HSE06": -0.23, "PBEsol": -0.32}], "agreement": {"margin": 0.1, "all methods": {"on_each_member's_sign": {"agree": 4, "disagree": 0}, "on_each_pair's_order": {"agree": 3, "disagree": 0, "too_close_to_tell": 3}}, "HSE06 against r²SCAN": {"on_each_member's_sign": {"agree": 4, "disagree": 0}, "on_each_pair's_order": {"agree": 4, "disagree": 0, "too_close_to_tell": 2}, "mean_difference": 0.0225, "mean_absolute_difference_as_percent_of_the_mean_size": 7.1, "mean_absolute_difference_in_changes_between_members_as_percent_of_their_mean_size": 5.3}, "PBEsol against r²SCAN": {"on_each_member's_sign": {"agree": 4, "disagree": 0}, "on_each_pair's_order": {"agree": 3, "disagree": 0, "too_close_to_tell": 3}, "mean_difference": -0.0625, "mean_absolute_difference_as_percent_of_the_mean_size": 19.7, "mean_absolute_difference_in_changes_between_members_as_percent_of_their_mean_size": 6.9}}}, {"quantity": "shift from the substrate's own line, of a surface atom that the species has changed, in eV", "methods_and_checks": ["Plane-wave PAW DFT in VASP 6.6.1, as the difference of total energies with and without a core hole, corrected on a surface for the hole's periodic images. Each functional takes the same structure, which r²SCAN+rVV10 in our DFT code relaxed, mostly from a learned potential's proposal. Each element's binding energies are tied to one measured line, so the functionals' agreement on their size shows little, and it's their changes between members that test them. The runs have a frozen core, and on our test molecules r²SCAN's 2p shifts of Al, Si, P and S were on average 6 to 7% larger than all-electron PySCF's, by up to 0.6 eV, and some metals' were off by as large a share or more. A small shift whose initial- and final-state parts nearly cancel can be off by a larger one. A member with unlike atoms of an element gives the sort that its note names. Unless the quantity names an element, that atom can be of another element from one member to the next, as the one that binds comes first. Outside metals each face has its own zero, its vacuum level, so a change of binding energy between faces includes that of their potentials, and spectra wouldn't show it as it stands. Members can differ in their site and coverage, and their own records have the known errors."], "members": [{"member": "bare α-Al₂O₃(0001)", "note": "1s of surface O bonded to 2 Al, and to Si of the species; its own record has a doubt; its sort is unchecked against measurements", "r²SCAN": 1.94, "HSE06": 1.96, "PBEsol": 1.84}, {"member": "bare Cu₂O(111)", "note": "2p3/2 of surface Cu bonded to O, and to N of the species; its own record has a doubt; its sort is unchecked against measurements", "r²SCAN": 0.51, "HSE06": 0.55, "PBEsol": 0.47}, {"member": "bare β-Ga₂O₃(010)", "note": "2p3/2 of surface Ga bonded to 3 O, and to N of the species; its sort is unchecked against measurements", "r²SCAN": 0.57, "HSE06": 0.58, "PBEsol": 0.57}, {"member": "bare monoclinic HfO₂(-111)", "note": "1s of surface O bonded to 2 Hf, and to Si of the species; its sort is unchecked against measurements", "r²SCAN": 1.03, "HSE06": 1.01, "PBEsol": 0.91}], "agreement": {"margin": 0.1, "all methods": {"on_each_member's_sign": {"agree": 4, "disagree": 0}, "on_each_pair's_order": {"agree": 5, "disagree": 0, "too_close_to_tell": 1}}, "HSE06 against r²SCAN": {"on_each_member's_sign": {"agree": 4, "disagree": 0}, "on_each_pair's_order": {"agree": 5, "disagree": 0, "too_close_to_tell": 1}, "mean_difference": 0.0125, "mean_absolute_difference_as_percent_of_the_mean_size": 2.2, "mean_absolute_difference_in_changes_between_members_as_percent_of_their_mean_size": 4.0}, "PBEsol against r²SCAN": {"on_each_member's_sign": {"agree": 4, "disagree": 0}, "on_each_pair's_order": {"agree": 5, "disagree": 0, "too_close_to_tell": 1}, "mean_difference": -0.065, "mean_absolute_difference_as_percent_of_the_mean_size": 6.4, "mean_absolute_difference_in_changes_between_members_as_percent_of_their_mean_size": 8.8}}}]}